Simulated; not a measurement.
{"formula": "Rb2ReBr5Cl", "space_group": "I4mm", "property": "Bader charges", "method": {"name": "r²SCAN+rVV10, with Bader's analysis of the density", "program": "our DFT code", "known_error": "In our tests on over 100 crystals, our DFT code's and VASP's mean charges of an element differed by 0.01 e in the median, and by about 0.3 e at most, in perchlorates, where our DFT code's match a calculation with all the electrons."}, "notes": ["A Bader charge is not an oxidation state: in a salt it's usually smaller, and in an alloy it also counts how the atoms share the space.", "Our own script averages the atoms' charges, and gives any maximum of the density on a bond between two like atoms of a non-metal or metalloid to those atoms.", "The values leave out spin–orbit coupling.", "The remaining notes are on the crystal's structure and ground state.", "Without a U, the gap in r²SCAN+rVV10 of a compound with moments on an open d shell can be several times too narrow.", "With spin–orbit coupling a gap in r²SCAN+rVV10 is usually too narrow, so it needn't be nearer the real one than the gap without.", "The magnetic orders were compared without spin–orbit coupling, which is strong on Re, and can change which is lowest.", "r²SCAN+rVV10 can choose the wrong magnetic order, or give one to a crystal that really has none."], "structure": {"cell": {"a": 7.329, "c": 10.286}, "sites": [["Rb", "4b", 0, 0.5, 0], ["Re", "2a", 0, 0, 0.2488], ["Br", "2a", 0, 0, 0.493], ["Br", "8c", 0.243, 0.243, 0.2499], ["Cl", "2a", 0, 0, 0.0188]], "relaxed_in": "r²SCAN+rVV10", "starting_structure": "a calculated one from the Alexandria database"}, "values": {"mean_charges_e": {"Rb": 0.87, "Re": 1.54, "Br": -0.53, "Cl": -0.6}, "mean_basin_volumes_Å3": {"Rb": 27.9, "Re": 14.6, "Br": 34.9, "Cl": 31.1}}, "ground_state": {"method": "r²SCAN+rVV10", "program": "our DFT code", "energy_above_hull_meV_per_atom": 3, "magnetic_order": "antiferromagnetic"}, "run_times": {"this_property": ["Our DFT code, r²SCAN+rVV10 single point with Bader charges (18 atoms, 72 k-points, spin-polarised): 39 s on 16 vCPUs (Intel Xeon)."]}}